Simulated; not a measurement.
{"formula": "Sr2NiV11O22", "space_group": "Pm", "property": "relaxed structure and formation energy", "method": {"name": "r²SCAN+U (U = 2.4 eV on Ni and 1 eV on V)", "program": "dft", "known_error": "On oxides and halides with a U in our tests, it missed measured formation enthalpies by 0.03 eV per atom and volumes by 1% on average. Its competing phases and elements may have used any of our builds. Put on one zero, their energies agreed within 0.13 meV per atom in nine of ten, but about one magnetic run in fifty ended in another state."}, "notes": ["A learned potential took the relaxation's first steps, and DFT finished it. No distortion of lower symmetry was looked for, except any that an order of spins or orbitals brings, so the crystal may be unstable against one.", "The hull is built from a list of measured and predicted phases of these elements, in the same method. Most of those were relaxed by a learned potential and then loosely by DFT, which in a few left the potential's cell as it was.", "The energies of the metals with a U, and of O₂, F₂ and Cl₂, each have a shift that is fitted to measured formation enthalpies.", "A label such as Sr1 counts that element's sites, in the structure's order.", "The formation energy is relative to fcc Sr (ferromagnetic in r²SCAN, unlike the real metal; the moments lower that metal by about 8 meV per Sr atom), Ni's fitted energy, V's fitted energy and O₂'s fitted energy.", "In our tests on oxides, the gap in r²SCAN with a U missed measured ones by 0.5 eV on average, and was about as often too wide as too narrow.", "r²SCAN+U can choose the wrong magnetic order, or give one to a crystal that really has none.", "With a U, an order of the d orbitals can distort a crystal far more than it really does."], "caution": "Some of these results are doubtful; see the notes after them.", "values": {"formation_energy_eV_per_atom": -2.549, "energy_above_hull_meV_per_atom": 29, "band_gap_eV": 0.36, "gap_is_direct": false, "least_direct_gap_eV": 0.37, "density_g_per_cm3": 4.99, "volume_Å3_per_atom": 10.59, "magnetic_order": "ferrimagnetic", "kind_of_order_is_decided_in_this_method": true, "net_moment_μB_per_formula_unit": 7.0, "dimensions_of_bonding": 3, "is_polar": true, "nearest_neighbours_Å": {"V–O": 1.75, "Ni–O": 1.89, "Sr–O": 2.69}, "neighbours": {"Sr1": "12 O at 2.70 to 3.12 Å [SrO₁₂ anticuboctahedron]", "Sr2": "12 O at 2.69 to 2.97 Å [SrO₁₂ anticuboctahedron]", "Ni": "5 O at 1.89 to 2.17 Å [NiO₅ trigonal bipyramid]", "V1": "5 O (3 at 1.75 to 1.85 and 2 at 2.07 Å) [VO₅ trigonal bipyramid]", "V2, V4 and V5": "6 O at 1.91 to 2.11 Å [VO₆ octahedron, uneven bonds, angles 79 to 105°]", "V3 and V6": "6 O at 1.84 to 2.03 Å [VO₆ octahedron, angles 77 to 103°]", "O1": "1 Ni at 1.95 Å, 2 V at 1.95 Å and 2 Sr at 2.75 and 3.12 Å", "O2 and O3": "1 Ni at 1.89 to 1.91 Å, 2 V at 1.93 to 1.95 Å and 2 Sr at 2.80 to 3.06 Å", "O4": "3 V (1 at 1.85 and 2 at 2.04 Å) and 2 Sr at 2.90 and 2.94 Å", "O5 and O6": "3 V (1 at 1.75 to 1.82 and 2 at 2.06 to 2.11 Å) and 2 Sr at 2.83 to 2.97 Å", "O7, O9, O10, O11 and O14": "3 V at 1.84 to 2.02 Å and 1 Sr at 2.69 to 2.79 Å", "O8": "3 V (1 at 1.93, 1 at 2.03 and 1 at 2.06 Å) and 1 Ni at 2.17 Å", "O12": "3 V (2 at 1.96 and 1 at 1.99 Å) and 1 Sr at 2.77 Å", "O13": "4 V at 2.03 to 2.09 Å"}, "shortest_distances_of_other_pairs_Å": {"V–V": 2.62, "Sr–Ni": 3.29, "Sr–V": 3.3, "Ni–V": 3.58}, "lowest_mixture_of_other_formulas": [{"formula": "V3O5", "space_group": "P-1", "share_of_atoms": 0.518, "formation_energy_eV_per_atom": -2.519, "structure_is_from": "the Materials Project"}, {"formula": "SrV2O5", "space_group": "Pmmn", "share_of_atoms": 0.444, "formation_energy_eV_per_atom": -2.811, "structure_is_by_analogy": true}, {"formula": "NiO", "space_group": "Fm-3m", "share_of_atoms": 0.018, "formation_energy_eV_per_atom": -1.234, "structure_is_from": "the Materials Project"}, {"formula": "Ni", "share_of_atoms": 0.018}], "energy_above_that_mixture_meV_per_atom": 29}, "structure": {"cell": {"a": 5.72, "b": 13.089, "c": 5.831, "beta": 119.18}, "sites": [["Sr", "1a", 0, 0, 0], ["Sr", "1b", 0.3117, 0.5, 0.6492], ["Ni", "1a", 0.3214, 0, 0.6603], ["V", "1b", 0.9793, 0.5, 0.9794], ["V", "2c", 0.148, 0.2513, 0.3162], ["V", "2c", 0.1509, 0.2494, 0.8178], ["V", "2c", 0.6458, 0.2514, 0.8145], ["V", "2c", 0.6492, 0.3946, 0.3217], ["V", "2c", 0.6554, 0.1002, 0.3152], ["O", "1a", 0.4943, 0, 0.4439], ["O", "1a", 0.5053, 0, 0.0309], ["O", "1a", 0.9401, 0, 0.4491], ["O", "1b", 0.3485, 0.5, 0.1705], ["O", "1b", 0.8058, 0.5, 0.1704], ["O", "1b", 0.8106, 0.5, 0.6359], ["O", "2c", 0.3045, 0.1705, 0.1429], ["O", "2c", 0.3075, 0.1658, 0.6562], ["O", "2c", 0.4639, 0.3328, 0.9627], ["O", "2c", 0.4722, 0.3337, 0.493], ["O", "2c", 0.8054, 0.1696, 0.1433], ["O", "2c", 0.822, 0.1671, 0.6652], ["O", "2c", 0.9841, 0.3417, 0.9777], ["O", "2c", 0.9935, 0.3315, 0.4941]], "relaxed_in": "r²SCAN+U (U = 2.4 eV on Ni and 1 eV on V)", "before_relaxation": {"source": "a calculated one from the Materials Project", "space_group": "Amm2", "cell": {"a": 13.227, "b": 5.964, "c": 10.206}, "sites": [["Sr", "2a", 0, 0, 0], ["Sr", "2b", 0.5, 0, 0.3301], ["Ni", "2a", 0, 0, 0.3306], ["V", "2b", 0.5, 0, 0.9957], ["V", "4c", 0.101, 0, 0.6696], ["V", "4c", 0.2486, 0, 0.1671], ["V", "4c", 0.3931, 0, 0.6613], ["V", "8f", 0.2509, 0.2491, 0.4153], ["O", "2a", 0, 0, 0.5235], ["O", "2b", 0.5, 0, 0.8184], ["O", "4c", 0.1652, 0, 0.3251], ["O", "4c", 0.1666, 0, 0.8314], ["O", "4c", 0.3332, 0, 0.4891], ["O", "4c", 0.3395, 0, 0.0024], ["O", "4d", 0, 0.2176, 0.7355], ["O", "4e", 0.5, 0.2338, 0.59], ["O", "8f", 0.1684, 0.2373, 0.08], ["O", "8f", 0.3313, 0.2331, 0.25]]}}, "notes_on_the_results": {"notes": ["The crystal's relaxation began in space group Amm2 with 36 atoms in the primitive cell, and didn't keep that symmetry.", "Through its 12 O, Sr1 shares faces with 6 V, edges with 3 Ni and 6 V, and corners with 6 Sr. Through its 12 O, Sr2 shares faces with 6 V, edges with 9 V, and corners with 6 Sr. Through its 5 O, Ni shares edges with 3 Sr, and corners with 12 V. Through its 5 to 6 O, each V shares faces with 0 to 3 Sr and 0 to 1 V, edges with 0 to 3 Sr and 0 to 4 V, and corners with 0 to 3 Ni and 5 to 12 V (V–O–V 124 to 139°).", "No other structure of this formula was found to lie lower.", "The lowest calculated mixture of competing phases rests on the fitted energy of Ni, with which that metal's compounds are usually off by 0.1 eV for each of its atoms, and seldom by over 0.3. Alloys and other metal-rich compounds of Ni are left out in r²SCAN+U, and one of them might lower the mixture.", "Occupations of the d shells' natural orbitals, out of 1 for each spin, with U = 2.4 eV on Ni and 1 eV on V: Ni, majority 1.00 × 2, 0.99 × 2, 0.98 and minority 0.99 × 2, 0.96, 0.17, 0.16; V1, majority 0.97, 0.38, 0.33, 0.29, 0.24 and minority 0.27, 0.26, 0.24, 0.15, 0.10; V6, majority 0.94, 0.37, 0.31, 0.28, 0.22 and minority 0.31, 0.29, 0.17, 0.15, 0.11; V3, majority 0.97, 0.39, 0.34, 0.26, 0.25 and minority 0.30, 0.28, 0.15 × 2, 0.12. Other sites are left out.", "The electrons with a U may settle in several states, and this is the lowest that a search found in this cell. The orbitals with a U have less symmetry than the starting structure, and the atoms were free to follow.", "The band gap is indirect, from a point near k = (0.55, 0, −0.16) to the zone-boundary point k = (0.5, 0.5, 0). At their nearest, the two edges' k-points lie 0.29 Å⁻¹ apart. Both edges of the gap belong to the majority spin. The least direct gap within one spin lies at the zone-boundary point k = (0.5, 0, 0). Here k is in the reciprocal axes of the conventional cell."]}, "run_times": {"relaxation_and_ground_state": ["The learned potential PET-OMat, first guess at the structure, which DFT may not use (36 atoms): 14 s on 4 vCPUs (AMD EPYC).", "r²SCAN+U single point, 78 runs: from 20 s (36 atoms, 24 k-points, spin-polarised, light settings) to 5.2 min (36 atoms, 192 k-points, spin-polarised) on 16 vCPUs, summing to 98 min.", "r²SCAN+U search for the lowest filling of the orbitals (36 atoms, 12 k-points, spin-polarised, light settings): 19 min on 16 vCPUs (AMD EPYC).", "r²SCAN+U search for the lowest filling of the orbitals, 2 runs (36 atoms, 9 k-points, spin-polarised, light settings): 2.0 to 13 min each on 4 vCPUs (AMD EPYC).", "r²SCAN+U single point (36 atoms, 32 k-points, spin-polarised): 23 min on 16 vCPUs (AMD EPYC).", "r²SCAN+U relaxation, unconverged (36 atoms, 75 k-points, spin-polarised, 30 steps): 23 min on 16 vCPUs (AMD EPYC).", "r²SCAN+U relaxation, 15 runs (spin-polarised): from 3.8 min (36 atoms, 50 k-points, 9 steps) to 16 min (72 atoms, 24 k-points, 17 steps) on 16 vCPUs (AMD EPYC), summing to 2.0 h.", "r²SCAN+U single point with band energies, 2 runs (36 atoms, 160 k-points, spin-polarised): 2.7 min (bands at 54 k-points) and 4.4 min (bands at 173 k-points) on 16 vCPUs (AMD EPYC).", "Together these used 79 vCPU-hours."]}}